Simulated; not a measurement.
{"formula": "Cs2PdF6", "space_group": "Fm-3m", "property": "Seebeck coefficient against doping and temperature", "of": {"carriers": "holes"}, "method": {"name": "Boltzmann equation at a constant relaxation time, on r²SCAN's bands with spin–orbit coupling", "program": "The DFT code and BoltzTraP2 26.3.1", "known_error": "In our only tests with gaps over 1 eV in r²SCAN, on three oxides and TiCoSb, whose gaps reach 2.2 eV, it fell short of all 14 measured coefficients, typically by a third."}, "notes": ["BoltzTraP2 interpolated the bands from 19 k-points that symmetry leaves distinct, and misses further points near the edges by about 1 meV.", "Each mass is that of one parabolic band with as many holes and the same conductivity or Seebeck coefficient.", "While one sign of carrier conducts, the coefficient depends on how the relaxation time changes with energy, and not on its length. The second set of values has scattering in proportion to the density of states, which in doped crystals missed measurements by more, nearly always falling short, and sometimes had the wrong sign.", "Doping only moves the Fermi level in the static crystal's bands, which is crude at 10²¹ per cm³. Phonon drag and polarons are left out, and whether the crystal can be so doped or so heated isn't calculated.", "The remaining notes are on the crystal's structure and ground state.", "In our tests on compounds of Rh, Ir, Pd, Pt or Au with oxygen or a halogen, the gap in r²SCAN was typically 30 to 50% narrower than HSE06's, which may itself be too wide."], "caution": "Some of these results are doubtful; see the notes after them.", "values": {"net_doping_per_cm3": [1e+18, 1e+19, 1e+20, 1e+21], "seebeck_coefficient_microvolt_per_K": {"300 K": [796, 598, 400, 201], "600 K": [911, 712, 514, 321], "900 K": [940, 741, 543, 345]}, "seebeck_coefficient_with_scattering_by_density_of_states_microvolt_per_K": {"300 K": [778, 579, 382, 194], "600 K": [920, 721, 523, 331], "900 K": [939, 741, 542, 344]}, "conductivity_over_relaxation_time_1e18_per_ohm_m_s": {"300 K": [0.00036, 0.0036, 0.036, 0.31], "600 K": [0.00026, 0.0026, 0.026, 0.25], "900 K": [0.00027, 0.0027, 0.027, 0.27]}, "fermi_level_below_the_valence_band_top_eV": {"300 K": [-0.2, -0.14, -0.08, -0.02], "600 K": [-0.45, -0.33, -0.21, -0.08], "900 K": [-0.7, -0.52, -0.34, -0.15]}, "conductivity_mass_in_electron_masses": {"300 K": [78, 78, 79, 90], "600 K": [110, 110, 110, 110], "900 K": [100, 100, 100, 100]}, "seebeck_mass_in_electron_masses": {"300 K": [10, 10, 10, 9.7], "600 K": [13, 13, 13, 13], "900 K": [11, 11, 11, 10]}, "highest_power_factor_over_relaxation_time_1e10_W_per_m_K2_s": {"300 K": 1.3, "600 K": 2.6, "900 K": 3.3}, "doping_at_that_power_factor_per_cm3": {"300 K": 1e+21, "600 K": 1e+21, "900 K": 1e+21}, "seebeck_coefficient_at_that_power_factor_microvolt_per_K": {"300 K": 201, "600 K": 321, "900 K": 345}, "gap_of_these_bands_eV": 2.75}, "structure": {"cell": {"a": 9.012}, "sites": [["Cs", "8c", 0.25, 0.25, 0.25], ["Pd", "4a", 0, 0, 0], ["F", "24e", 0.213, 0, 0]], "relaxed_in": "r²SCAN", "starting_structure": "a measured one from the Crystallography Open Database"}, "ground_state": {"method": "r²SCAN", "program": "dft", "energy_above_hull_meV_per_atom": 0, "magnetic_order": "none"}, "notes_on_the_results": {"notes": ["The holes are so heavy that they may hop rather than move in bands, which the calculation assumes.", "The bands have a gap of 2.75 eV, against a gap of 2.82 eV without spin–orbit coupling.", "Within 0.3 eV of their top, the valence bands have maxima at Γ (one valley) and at Γ (one valley, shared by 2 bands, 0.11 eV lower).", "The highest power factor is sought among the dopings of 10¹⁷ to 10²¹ per cm³ that give the coefficient the carriers' own sign, and leave the Fermi level within 0.5 eV of the gap. At 300, 600 and 900 K it is still rising at one of those limits."]}, "run_times": {"this_property": ["r²SCAN+SOC single point with band energies (9 atoms, 4×4×4 k-mesh, bands at 16 k-points): 17 s on 4 vCPUs (Intel Xeon).", "r²SCAN+SOC single point with band energies (9 atoms, 4×4×4 k-mesh, bands at 43 k-points): 9 s on 16 vCPUs (Intel Xeon).", "BoltzTraP2, band interpolation and Boltzmann transport (9 atoms, 5 bands, 19 irreducible k-points): 4 s on 4 vCPUs (AMD EPYC).", "BoltzTraP2, band interpolation and search for valleys (9 atoms, 5 bands, 19 irreducible k-points): 3 s on 4 vCPUs (AMD EPYC).", "Together these used 4.0 vCPU-minutes."]}}